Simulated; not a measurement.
{"series": "Loss of H from AsHₙ as a radical, in the gas", "what_changes": "the number of ligands, n", "about": "These values are gathered from the members' own records, and the series may have further members that aren't given here. A pair of members is compared in the methods that have both. The methods disagree on it if two put it in opposite orders, each by more than any stated margin, and it's otherwise too close to tell if one is within that margin. Signs are counted likewise. A percentage is null where the mean size is within the margin. Agreement between methods doesn't show that they're right.", "quantities": [{"quantity": "the reaction's enthalpy at 298 K, in kJ/mol", "methods_and_checks": ["Single points, in Gaussian bases, on PBE0-D3(BJ) structures, with shared vibrational and spin–orbit terms. CCSD(T) is in a triple-zeta basis, with MP2's correction to quadruple zeta. A member may never have been made. The check that follows covers only the members that are marked as within it. On 36 measured main-group bond enthalpies (nearly all to H, halogens or alkyls, and none of them to Ga or In), ωB97M-V is off by a mean of 10 kJ/mol (3.1%), and passes the marks that were set beforehand."], "members": [{"member": "AsH3", "note": "It's within the check.", "ωB97M-V": 306.4, "PBE0-D3(BJ)": 300.9, "r²SCAN-D4": 303.2, "ωB97M(2)": 311.4, "CCSD(T)": 309.7}, {"member": "AsH2", "note": "It's within the check.", "ωB97M-V": 289.8, "PBE0-D3(BJ)": 284.8, "r²SCAN-D4": 290.5, "ωB97M(2)": 291.0, "CCSD(T)": 287.8}, {"member": "AsH", "note": "It's within the check.", "ωB97M-V": 273.7, "PBE0-D3(BJ)": 269.6, "r²SCAN-D4": 278.3, "ωB97M(2)": 270.5, "CCSD(T)": 265.5}], "agreement": {"margin": 4.0, "all methods": {"on_each_member's_sign": {"agree": 3, "disagree": 0}, "on_each_pair's_order": {"agree": 3, "disagree": 0}}, "PBE0-D3(BJ) against ωB97M-V": {"on_each_member's_sign": {"agree": 3, "disagree": 0}, "on_each_pair's_order": {"agree": 3, "disagree": 0}, "mean_difference": -4.87, "mean_absolute_difference_as_percent_of_the_mean_size": 1.7, "mean_absolute_difference_in_changes_between_members_as_percent_of_their_mean_size": 4.3}, "r²SCAN-D4 against ωB97M-V": {"on_each_member's_sign": {"agree": 3, "disagree": 0}, "on_each_pair's_order": {"agree": 3, "disagree": 0}, "mean_difference": 0.7, "mean_absolute_difference_as_percent_of_the_mean_size": 1.0, "mean_absolute_difference_in_changes_between_members_as_percent_of_their_mean_size": 23.9}, "ωB97M(2) against ωB97M-V": {"on_each_member's_sign": {"agree": 3, "disagree": 0}, "on_each_pair's_order": {"agree": 3, "disagree": 0}, "mean_difference": 1.0, "mean_absolute_difference_as_percent_of_the_mean_size": 1.1, "mean_absolute_difference_in_changes_between_members_as_percent_of_their_mean_size": 25.1}, "CCSD(T) against ωB97M-V": {"on_each_member's_sign": {"agree": 3, "disagree": 0}, "on_each_pair's_order": {"agree": 3, "disagree": 0}, "mean_difference": -2.3, "mean_absolute_difference_as_percent_of_the_mean_size": 1.6, "mean_absolute_difference_in_changes_between_members_as_percent_of_their_mean_size": 35.2}}}, {"quantity": "the length of the bond that breaks, in Å", "methods_and_checks": ["Relaxed in PBE0-D3(BJ), in the DFT code. On 33 measured gas-phase bond lengths, PBE0-D3(BJ) is off by a mean of 0.009 Å (0.5%), and passes the marks that were set beforehand."], "members": [{"member": "AsH3", "PBE0-D3(BJ)": 1.518}, {"member": "AsH2", "PBE0-D3(BJ)": 1.523}, {"member": "AsH", "PBE0-D3(BJ)": 1.528}]}]}